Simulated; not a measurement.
{"formula": "SrCl2", "space_group": "Fm-3m", "property": "the optical frequencies, with the atoms that move in each", "method": {"name": "lattice dynamics at Γ, starting from the crystal as relaxed in HSE06", "program": "our DFT code", "run_in": "HSE06", "as_run": ["Our DFT code calculated the vibrations at Γ by perturbation theory in HSE06, for the relaxed crystal."], "in_general": "The harmonic frequencies at the zone centre of the primitive cell are calculated in the ground state's own method and magnetic order, for a metal or an insulator. They leave out the longitudinal shift, anharmonicity and the rest of the zone, so they can't show that a crystal is stable. Against 15 or more crystals' measurements, r²SCAN's and HSE06's highest frequency was typically 2 or 3% off, more if soft. Our DFT code gives the force constants, or VASP the forces on displaced atoms, from which our own scripts take them. The scripts impose the crystal's symmetry and the acoustic sum rule, and find the modes."}, "notes": ["Our DFT code calculated the vibrations at Γ by perturbation theory in HSE06, for the relaxed crystal."], "values": {"lowest_optical_vibration_at_Γ_in_cm⁻¹": 132, "highest_vibration_at_Γ_without_the_longitudinal_shift_in_cm⁻¹": 176}, "structure": {"cell": {"a": 7.007}, "sites": [["Sr", "4a", 0, 0, 0], ["Cl", "8c", 0.25, 0.25, 0.25]], "relaxed_in": "HSE06", "starting_structure": "a measured one from the Crystallography Open Database"}, "notes_on_the_results": {"notes": ["Optical vibrations at Γ in cm⁻¹, each with the element that has the largest share of its kinetic energy: 132 (×3, 55% Cl), 176 (×3, 100% Cl). In a polar crystal these are the transverse frequencies.", "Each element's frequency in cm⁻¹, if one of its atoms moved in every primitive cell, all in step, with the other atoms held, as a root mean square over sites and directions: Sr 88 and Cl 143. The root mean square of all the frequencies at Γ, with the three acoustic ones as zero, is 127 cm⁻¹."]}, "run_times": {"this_calculation": ["Our DFT code, HSE06 DFPT Γ-point phonons with their ground state (3 atoms, 5×5×5 k-mesh): 29 s on 16 vCPUs (Intel Xeon)."]}}